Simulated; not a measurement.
{"formula": "Zn4GaAl5", "space_group": "C2/m", "property": "plasma frequency and Fermi velocity", "method": {"name": "r²SCAN", "program": "The DFT code and BoltzTraP2 26.3.1", "known_error": "In our tests on 28 metals, its plasma frequencies missed the measured ones by 13% in the median and were mostly too high, most of all in the magnets Fe and FeSn, at 1.7 and 2.6 times the measured."}, "notes": ["The sums over the Fermi surface are at 300 K, without spin–orbit coupling. The plasma frequency is Drude's, unscreened. All electrons are taken to have one mean free path λ, which isn't calculated. Correlations that make electrons heavier are left out."], "caution": "Some of these results are doubtful; see the notes after them.", "values": {"plasma_frequency_eV": 10.58, "rms_fermi_velocity_1e5_m_per_s": 13.5, "resistivity_times_mean_free_path_1e-16_ohm_m2": 6.32, "lowest_plasma_frequency_eV": 9.25, "highest_plasma_frequency_eV": 11.35, "resistivity_times_mean_free_path_along_best_axis_1e-16_ohm_m2": 5.63, "resistivity_times_mean_free_path_along_worst_axis_1e-16_ohm_m2": 7.69}, "structure": {"cell": {"a": 7.134, "b": 4.9, "c": 9.494, "beta": 105.93}, "sites": [["Zn", "4i", 0.198, 0, 0.7949], ["Zn", "4i", 0.4016, 0, 0.6003], ["Ga", "2a", 0, 0, 0], ["Al", "2c", 0, 0, 0.5], ["Al", "4i", 0.2024, 0, 0.302], ["Al", "4i", 0.4034, 0, 0.1023]], "relaxed_in": "r²SCAN", "starting_structure": "a calculated one from the Alexandria database"}, "ground_state": {"method": "r²SCAN", "program": "dft", "energy_above_hull_meV_per_atom": 129, "magnetic_order": "none"}, "notes_on_the_results": {"notes": ["The plasma frequency is 11.35 eV at 8° from [101], 11.01 along b and 9.25 at 9° from [10−1], with a root mean square of 10.58. On their own k-mesh, these sums have 0.37 states per eV and atom at the Fermi level.", "The resistivity times λ is 5.63 × 10⁻¹⁶ Ω m² at 10° from [101], 6.00 along b and 7.69 at 7° from [10−1], with a harmonic mean of 6.32.", "A check of the slopes at some points suggests that the interpolation makes the plasma frequency about 3% too low."]}, "run_times": {"this_property": ["r²SCAN single point with band energies, 32 runs (10 atoms, 288 k-points): from 5 s (bands at 320 k-points) to 53 s (bands at 1,198 k-points) on 16 vCPUs, summing to 13 min.", "BoltzTraP2, band interpolation and Boltzmann transport, 4 runs (10 atoms): from 14 s (7 bands, 138 irreducible k-points) to 51 s (8 bands, 2,807 irreducible k-points) on 4 vCPUs (AMD EPYC), summing to 99 s.", "BoltzTraP2, band interpolation and Boltzmann transport, 2 runs (10 atoms, 8 bands): 3.1 min (7,944 irreducible k-points) and 21 min (16,773 irreducible k-points) on 32 vCPUs.", "Together these used 16 vCPU-hours."]}}